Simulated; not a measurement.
{"formula": "Fe2GeO4", "space_group": "Fd-3m", "property": "relaxed structure and ground state", "method": {"name": "r²SCAN", "program": "dft", "in_general": "The crystal is relaxed with density functional theory in a plane-wave PAW code, using r²SCAN, a meta-GGA functional, with spin. DFT starts from a learned potential's guess (PET-MAD or PET-OMat) where that lies near the starting structure, and from the starting structure too where the guess goes far. A few collinear magnetic orders are tried wherever a moment survives, and the relaxation keeps the starting symmetry unless such an order lowers it. All this is at 0 K, for perfectly ordered crystals, without zero-point energy, spin–orbit coupling, a Hubbard U or long-range dispersion forces.", "caveats": ["In our tests r²SCAN made most magnetic metals' net moments too large, a few by over half. A weak moment can be several times too large, and even a large one may not be real.", "The ground state's runs didn't search the filling of the open d or f shell, so a state of lower energy, perhaps with a gap, may have been missed."]}, "notes": ["In our tests r²SCAN made most magnetic metals' net moments too large, a few by over half. A weak moment can be several times too large, and even a large one may not be real."], "caution": "Some of these results are doubtful; see the notes after them.", "values": {"volume_Å3_per_atom": 10.52, "density_g_per_cm3": 5.6, "formation_energy_eV_per_atom": -1.547, "cohesive_energy_eV_per_atom": 5.06, "band_gap_eV": 0.0, "magnetic_order": "ferromagnetic", "net_spin_moment_μB_per_formula_unit": 8.0, "largest_atomic_spin_moment_μB": 3.48}, "structure": {"origin_choice": 2, "cell": {"a": 8.383}, "sites": [["Fe", "16c", 0, 0, 0], ["Ge", "8b", 0.375, 0.375, 0.375], ["O", "32e", 0.2526, 0.2526, 0.2526]], "relaxed_in": "r²SCAN", "starting_structure": "a measured one from the Crystallography Open Database", "before_relaxation": {"space_group": "Fd-3m", "origin_choice": 2, "cell": {"a": 8.413}, "sites": [["Fe", "16c", 0, 0, 0], ["Ge", "8b", 0.375, 0.375, 0.375], ["O", "32e", 0.2534, 0.2534, 0.2534]]}}, "measured": ["Measured at an unlisted temperature: a = 8.413 Å (Welch et al., Mineralogical Magazine, 2001; COD 9009520). The relaxed volume is 1.1% smaller. In the measured cell, the relaxed fractional coordinates put every atom within 0.02 Å of its measured place."], "notes_on_the_results": {"notes": ["Relaxed Fe₂GeO₄: space group Fd-3m, 14 atoms in the primitive cell, 10.52 Å³ per atom, 5.60 g/cm³", "Neighbours: Fe has 6 O at 2.12 Å [FeO₆ octahedron]. Ge has 4 O at 1.78 Å [GeO₄ tetrahedron]. O has 1 Ge at 1.78 Å and 3 Fe at 2.12 Å. The shortest Fe–Fe distance is 2.96 Å, Fe–Ge 3.48 Å and Ge–Ge 3.63 Å.", "Formation energy: −1.547 eV per atom, from ferromagnetic bcc Fe (space group Im-3m), Ge (space group Fd-3m) and O₂ molecules.", "Magnetism: ferromagnetic, with a net moment of 8.00 μB per formula unit (μ₀M = 1.267 T). The moments within atomic spheres, whose radii are about 0.4 of each atom's shortest bond and so grow with it, are Fe 3.47, O 0.13 μB.", "This is the lowest state found from six collinear starts. On the structure to which parallel spins first relaxed, rougher runs with fewer k-points give the states these energies in meV per Fe, by the share of Fe–Fe pairs that are opposed: parallel, 0; 1/4 at 2.96 Å and half at 5.13 Å, +1.6; 1/3 at 2.96 Å and 2/3 at 5.13 Å, +18.6; 2/3 at 2.96 Å and 1/3 at 5.13 Å, +25. With each relaxed and with the full k-points, the best other state lies 5.4 meV per Fe higher. The list leaves out further states, from +37 up.", "Parallel spins gain 7.0 meV per Fe by a distortion that changes the crystal's symmetry, to which an opposed order led, and the comparison allows for that.", "That distortion strains the crystal by up to 0.8% and shifts atoms by up to 0.01 Å, which is averaged out in the structure above.", "Band gap (r²SCAN): none, as the valence and conduction bands overlap, by at least 0.15 eV. The density of states at the Fermi level, averaged over about 0.1 eV, is 0.26 per eV per atom. Its spin polarisation is 98%, in favour of the minority spin. It isn't a half-metal: the majority spin has a gap of 1.69 eV, but the Fermi level lies 0.13 eV above it."]}, "run_times": {"this_calculation": ["r²SCAN single point, 9 runs (spin-polarised): from 11 s (14 atoms, 5×5×5 k-mesh, light settings) to 75 s (28 atoms, 64 k-points, light settings) on 4 vCPUs (Intel Xeon), summing to 5.5 min.", "r²SCAN single point, 3 runs (spin-polarised): from 11 s (14 atoms, 864 k-points) to 1.8 min (28 atoms, 432 k-points) on 16 vCPUs (AMD EPYC), summing to 2.6 min.", "r²SCAN relaxation, 2 runs (spin-polarised): 20 s (14 atoms, 7×7×7 k-mesh, 4 steps) and 81 s (28 atoms, 64 k-points, 5 steps) on 16 vCPUs (AMD EPYC).", "r²SCAN single point, 2 runs (light settings): 5 s (14 atoms, 5×5×5 k-mesh) and 21 s (28 atoms, 64 k-points, spin-polarised) on 4 vCPUs (Intel Xeon).", "r²SCAN single point (14 atoms, 700 k-points, spin-polarised): 22 s on 16 vCPUs (AMD EPYC).", "r²SCAN relaxation (28 atoms, 338 k-points, spin-polarised, 7 steps): 71 s on 16 vCPUs (AMD EPYC).", "r²SCAN single point with band energies, 3 runs (14 atoms, 700 k-points, spin-polarised): from 22 s (bands at 26 k-points) to 2.4 min (bands at 507 k-points) on 16 vCPUs, summing to 3.8 min.", "Together these used 3.0 vCPU-hours."]}}